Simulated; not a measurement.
{"formula": "ZnAuO2", "space_group": "R-3m", "property": "electric field gradients and quadrupole couplings", "method": {"name": "r²SCAN", "program": "dft", "known_error": "These runs use's own PAW data, which differ from the ground state's."}, "notes": ["The gradients are for atoms at rest. Vzz is the tensor's principal value of largest size. A coupling is the size of eQVzz/h, for the isotope's tabulated quadrupole moment Q (Stone, IAEA, INDC(NDS)-0833, 2021).", "Spin–orbit coupling is left out, which can move the gradients at and beside Au. In our tests it moved some heavy elements' by next to nothing, and Bi's in Bi₂Se₃ by over half."], "caution": "Some of these results are doubtful; see the notes after them.", "values": {"sites": {"Zn": {"Vzz_1e21_V_per_m2": 1.02, "asymmetry": 0.0, "isotope": "67Zn", "quadrupole_coupling_size_MHz": 3.02, "highest_NQR_line_MHz": 0.905}, "Au": {"Vzz_1e21_V_per_m2": -33.0, "asymmetry": 0.0, "Vzz_axis": "along c (towards a neighbouring O)", "isotope": "197Au", "quadrupole_coupling_size_MHz": 436, "highest_NQR_line_MHz": 218}, "O": {"Vzz_1e21_V_per_m2": 8.01, "asymmetry": 0.0, "isotope": "17O", "quadrupole_coupling_size_MHz": 4.96, "highest_NQR_line_MHz": 1.49}}}, "structure": {"cell": {"a": 3.035, "c": 18.253}, "sites": [["Zn", "3a", 0, 0, 0], ["Au", "3b", 0, 0, 0.5], ["O", "6c", 0, 0, 0.3917]], "relaxed_in": "r²SCAN", "starting_structure": "a calculated one from the Alexandria database"}, "ground_state": {"method": "r²SCAN", "program": "dft", "energy_above_hull_meV_per_atom": 95, "magnetic_order": "none"}, "notes_on_the_results": {"notes": ["By Löwdin's projections in the DFT code, Au's d orbitals hold 9.32 electrons, and dxy + dx²−y² − (dxz + dyz)/2 − dz² is +0.52, with z along the axis of Vzz. These counts move charge from anions to cations, so they compare only between sites with like neighbours, and to about 0.03 electron. A positive imbalance makes Vzz more positive, but uneven p orbitals, which aren't counted, often outweigh it.", "The gradient at Au is less sure than the known error says. Those of linear gold(I) were 11 to 38% too small, and those of square-planar gold(III) up to 1.9 mm/s off, most of all where the measured one is near zero.", "At Zn and O, a coarser mesh of k-points may change the gradient by up to a quarter, or by 0.04 × 10²¹ V/m² where it is small.", "The remaining notes are on the crystal's structure and ground state.", "Another structure of this formula, one built by analogy with a form of CdAuO₂, in space group P-1, lies 9 meV per atom below the crystal."]}, "run_times": {"this_property": ["r²SCAN single point with electric field gradients (4 atoms, 25,600 k-points): 35 s on 4 vCPUs (Intel Xeon).", "r²SCAN single point with electric field gradients on a coarser k-mesh as a check (4 atoms, 10,584 k-points): 29 s on 4 vCPUs (Intel Xeon).", "r²SCAN single point (4 atoms, 5,324 k-points): 32 s on 4 vCPUs (Intel Xeon).", "Together these used 6.4 vCPU-minutes."]}}